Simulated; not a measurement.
{"formula": "AlF3", "space_group": "R-3c", "property": "large polarons", "method": {"name": "r²SCAN, by Fröhlich's model and Feynman's solution of it, from the band masses, the Born charges and the vibrations at Γ", "program": "dft", "known_error": "In our tests on six simple semiconductors and halides, the electrons' coupling lay within 20% of the value that follows from measurements in five (listed by Devreese, arXiv:cond-mat/0004497) and was half of it in CuCl (whose measured phonon we took from memory), and holes, edges of d or f bands and compounds of Pb, Bi or Po weren't tested."}, "notes": ["Masses are in electron masses, at the polar phonons' energy from each band edge, and α is the Fröhlich coupling. The model leaves out short-range forces, which can trap a carrier whatever its α.", "The remaining notes are on the crystal's structure and ground state.", "The gap of a halide in r²SCAN is typically 25 to 35% too narrow, by our tests."], "structure": {"cell": {"a": 4.883, "c": 12.482}, "sites": [["Al", "6b", 0, 0, 0], ["F", "18e", 0.4134, 0, 0.25]], "relaxed_in": "r²SCAN", "starting_structure": "a measured one from the Crystallography Open Database"}, "values": {"electron_frohlich_coupling": 2.98, "electron_polaron_binding_meV": 255, "electron_polaron_mass_m_e": 1.0, "hole_frohlich_coupling": 9.44, "hole_polaron_binding_meV": null, "hole_polaron_mass_m_e": null, "mean_longitudinal_polar_phonon_meV": 82}, "ground_state": {"method": "r²SCAN", "program": "dft", "energy_above_hull_meV_per_atom": 0, "magnetic_order": "none"}, "notes_on_the_results": {"notes": ["ε∞ is 1.93 and ε₀ is 4.76, and 1/ε∞ − 1/ε₀, as a mean over directions, is 0.308. The longitudinal polar modes that screen most lie between 53 and 100 meV.", "Electrons, at Γ: the conductivity mass is 0.55, and α uses ⟨√m⟩² = 0.55. Summed over the polar modes, α is 2.98, and with a mean phonon of 82 meV the length √(ħ/2mω) is 9.2 Å. The polaron is bound by 255 meV, and its mass is 1.0.", "Holes, at Γ: the conductivity mass is 5.4, and α uses ⟨√m⟩² = 5.6, over 2 bands. Summed over the polar modes, α is 9.44, and with a mean phonon of 82 meV the length √(ħ/2mω) is 2.9 Å. The polaron is bound by 1010 meV, and its mass is 680. The bands' mixing, which is left out, would make the polaron heavier. By direction and band, the masses run from about 3.3 to 13 or more, so one mass stands for them only roughly. The polaron's binding and mass count as no value, since so strongly coupled a carrier may well trap itself and hop, which a large polaron's model doesn't describe. Another valley, 0.06 eV further from the gap, is left out."]}, "run_times": {"this_property": ["r²SCAN DFPT Γ-point phonons, permittivity and Born charges with their ground state (8 atoms, 5×5×5 k-mesh): 19 s on 16 vCPUs (AMD EPYC).", "r²SCAN single point with band energies, 4 runs (8 atoms, 5×5×5 k-mesh): from 2 s (bands at 56 k-points) to 4 s (bands at 16 k-points) on 4 vCPUs (AMD EPYC), summing to 10 s.", "Together these used 5.7 vCPU-minutes."]}}